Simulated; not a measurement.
{"formula": "K2Mg(CO3)2", "space_group": "R-3m", "property": "relaxed structure and ground state", "method": {"name": "rVV10", "program": "VASP 6.6.1", "in_general": "The crystal is relaxed with density functional theory in VASP, a plane-wave PAW code, using rVV10, a nonlocal van der Waals functional, with spin. DFT starts from a learned potential's guess (PET-MAD or PET-OMat) where that lies near the starting structure, and from the starting structure too where the guess goes far. A few collinear magnetic orders are tried wherever a moment survives, and the relaxation keeps the starting symmetry unless such an order lowers it. All this is at 0 K, for perfectly ordered crystals, without zero-point energy, spin–orbit coupling or a Hubbard U. VASP gives the energies, forces and stresses, and our own optimiser moves the atoms and the cell, with the stress corrected for the finite cutoff."}, "structure": {"cell": {"a": 5.185, "c": 17.16}, "sites": [["K", "6c", 0, 0, 0.2098], ["Mg", "3a", 0, 0, 0], ["C", "6c", 0, 0, 0.4047], ["O", "18h", 0.1449, 0.8551, 0.5939]], "relaxed_in": "rVV10", "starting_structure": "a calculated one from the Materials Project", "before_relaxation": {"space_group": "R-3m", "cell": {"a": 5.16, "c": 17.102}, "sites": [["K", "6c", 0, 0, 0.2105], ["Mg", "3a", 0, 0, 0], ["C", "6c", 0, 0, 0.4041], ["O", "18h", 0.1446, 0.8554, 0.5947]]}}, "values": {"volume_Å3_per_atom": 12.1, "density_g_per_cm3": 2.77, "formation_energy_eV_per_atom": -2.041, "band_gap_eV": 4.0, "least_direct_gap_eV": 4.0, "magnetic_order": "none"}, "notes_on_the_results": {"notes": ["Relaxed K₂Mg(CO₃)₂: space group R-3m, 11 atoms in the primitive cell, 12.10 Å³ per atom, 2.77 g/cm³", "Neighbours: K has 9 O (6 at 2.74 and 3 at 2.90 Å), 4 C (3 at 3.12 and 1 at 3.34 Å) and 3 K at 3.34 Å [3 more C at 3.82 Å]. Mg has 6 O at 2.10 Å [MgO₆ octahedron]. C has 3 O at 1.30 Å and 4 K (3 at 3.12 and 1 at 3.34 Å). O has 1 C at 1.30 Å, 1 Mg at 2.10 Å and 3 K (2 at 2.74 and 1 at 2.90 Å). The shortest K–Mg distance is 3.60 Å.", "Formation energy: −2.041 eV per atom, from bcc K (space group Im-3m), hcp Mg (space group P6_3/mmc), graphite (space group P6_3/mmc) and O₂ molecules.", "Magnetism: no moments survive from a start with parallel spins.", "Band gap (rVV10): 4.00 eV, direct, at Γ."]}, "run_times": {"this_calculation": ["VASP, rVV10 single point, 2 runs (11 atoms): 25 s (50 k-points, spin-polarised, light settings) and 65 s (196 k-points) on 16 vCPUs.", "The learned potential PET-OMat, finite-difference Hessian to precondition DFT's relaxation (11 atoms): 13 s on 4 vCPUs (AMD EPYC).", "VASP, rVV10 relaxation (11 atoms, 50 k-points, 3 steps): 83 s on 16 vCPUs (AMD EPYC).", "VASP, rVV10 single point with band energies (11 atoms, 108 k-points, bands at 68 k-points): 50 s on 16 vCPUs (Intel Xeon).", "Together these used 60 vCPU-minutes."]}}